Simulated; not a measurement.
{"formula": "Al2O3", "space_group": "Pna2_1", "property": "point defect", "of": {"defect": "interstitial H"}, "method": {"name": "r²SCAN supercell at one k-point, searched from several starting structures in PBEsol, corrected for its size, and set against HSE06's band edges", "program": "VASP 6.6.1, with our DFT code for the band edges and the permittivity, and pydefect 0.10.1 for the correction", "known_error": "Hydrogen's levels were 0.07 eV from measured ones on average in eight semiconductors, though in wide gaps it came out deep where a shallow state is also seen; formation energies were 0.5 eV off for Schottky and Frenkel pairs, nearly all in halides, and a like calculation of neutral oxygen vacancies was 0.8 eV off."}, "notes": ["Charges from +1 to −1 were calculated, in a supercell of 80 atoms whose images lie 9.6 Å apart. There, at one mean-value k-point, away from Γ, VASP relaxed twelve defect structures with PBEsol, and then, with r²SCAN, the best at each charge that the defect held. A relaxation stops, often at its first step in the second functional, once it is predicted to gain under 4 meV more in the first or 8 meV in the second, and that gain is counted. One that runs out of steps may have up to 50 meV left. The size correction (after Kumagai and Oba) uses a static permittivity of 11.0 to 11.5 by axis.", "Only its likeliest places were calculated, so a lower one may have been missed. Only the nearest neighbours are listed, so longer bonds may be left out. HSE06 often makes so wide a gap too narrow, by a few tenths of an eV or, in the widest, by over 2 eV, so levels may lie further from one edge or both than is given, and one just inside the true gap may be missed. The edges' error also passes into the formation energies of charged states, and of those with a shallow or localised carrier.", "The remaining notes are on the crystal's structure and ground state.", "A real form can lie above another if it is made at high pressure or temperature. DFT can also misrank two forms, as r²SCAN puts rutile above anatase, and hcp Co above bcc.", "The gap in r²SCAN is typically 20 to 30% too narrow, by our tests."], "structure": {"cell": {"a": 4.837, "b": 8.312, "c": 8.937}, "sites": [["Al", "4a", 0.1732, 0.0305, 0], ["Al", "4a", 0.1837, 0.66, 0.0098], ["Al", "4a", 0.1861, 0.346, 0.7881], ["Al", "4a", 0.177, 0.3476, 0.2007], ["O", "4a", 0.0204, 0.8243, 0.1288], ["O", "4a", 0.0216, 0.4881, 0.6353], ["O", "4a", 0.0186, 0.1685, 0.1411], ["O", "4a", 0.1567, 0.6686, 0.3742], ["O", "4a", 0.157, 0.999, 0.4054], ["O", "4a", 0.1567, 0.3388, 0.3997]], "relaxed_in": "r²SCAN", "starting_structure": "a measured one from the Crystallography Open Database"}, "values": {"host_band_gap_eV": 7.0, "stable_charges": [1, -1], "transition_levels": [{"charges": "+1/-1", "above_valence_band_eV": 4.88, "below_conduction_band_eV": 2.12}], "formation_energy_with_fermi_level_at_valence_band_top_eV": {"+1": -2.34, "-1": 7.42}, "formation_energy_with_fermi_level_in_mid_gap_eV": 1.16, "growth_for_these_energies": {"favours_the_defect": "most", "chemical_potentials_from_elements_at_0_K_eV": {"H": -0.71}, "in_equilibrium_with": ["H₂ gas at 1000 K and 1 bar"]}}, "ground_state": {"method": "r²SCAN", "program": "our DFT code", "energy_above_hull_meV_per_atom": 25, "magnetic_order": "none"}, "notes_on_the_results": {"notes": ["Aligned by the mean electrostatic potential, HSE06's valence-band top lies 0.92 eV below r²SCAN's, and its conduction-band bottom 0.08 eV above r²SCAN's, whose gap is 6.00 eV with the supercell's settings. Unless it is said below, a deep level stays put while those edges move, so its depth changes by that edge's shift.", "The level (+1/−1) takes more than one electron at once (negative U), and there the charge 0 lies 1.50 eV higher.", "At a charge of +1, it has 1 O at 1.03 Å. At a charge of −1, it has 2 Al at 1.60 to 1.63 Å.", "With the Fermi level at the valence-band top, the formation energy is 4.05 eV at a charge of 0. By these runs that charge is never stable.", "H₂ is taken as no richer than at 1000 K and 1 bar, and all else is at 0 K. Steam and hydrogen's other gaseous compounds are counted only as solids at 0 K, so in a crystal that hydrogen reduces easily the true formation energy is higher. With the Fermi level less than 2.34 eV above the valence-band top its energy is below zero, so it would form until it had pushed the Fermi level back.", "The remaining notes are on the crystal's structure and ground state.", "The crystal lies 25 meV per atom above another structure of this formula, a measured one (COD 2300448) in space group R-3c."]}, "run_times": {"this_property": ["Our DFT code, r²SCAN single point (40 atoms, 24 k-points): 17 s on 4 vCPUs (AMD EPYC).", "Our DFT code, HSE06 single point (40 atoms, 16 k-points): 67 s on 16 vCPUs (AMD EPYC).", "Our DFT code, r²SCAN single point with band energies (40 atoms, 54 k-points, bands at 4 k-points): 10 s on 16 vCPUs (AMD EPYC).", "Our DFT code, r²SCAN DFPT Γ-point phonons, permittivity and Born charges with their ground state (40 atoms, 24 k-points, further k-points of its own for the field's response): 94 s on 16 vCPUs (AMD EPYC).", "pydefect, finite-size charge corrections, 15 runs: 1 to 2 s each on 4 vCPUs (Intel Xeon), summing to 28 s.", "Its runs, timed or not, include those on the perfect crystal, and any on an element, but not those behind its hull of competing phases."]}}